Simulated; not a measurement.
{"formula": "La7RuCl12", "space_group": "R-3", "property": "refractive index and optical absorption", "method": {"name": "r²SCAN+rVV10 by independent particles, moved to HSE06's gap, without excitons, local fields, phonons or spin–orbit coupling", "program": "dft", "known_error": "We have no test on magnets, and in our tests on 54 other crystals with direct gaps over 1.2 eV, it missed the refractive index measured below the gap by 3% on average."}, "notes": ["In a magnet one shift for all transitions is crude, and those within an ion's own shell, which colour many such crystals, are missing. r²SCAN+rVV10 misplaces the f levels of La, so the transitions from or to them are unreliable.", "The onsets share the error of HSE06's gap. We have no test on such magnets, and in our tests on 44 magnetic insulators of 3d metals HSE06 missed the measured gap by 0.7 eV on average.", "The remaining notes are on the crystal's structure and ground state.", "r²SCAN+rVV10 can choose the wrong magnetic order, or give one to a crystal that really has none."], "caution": "Some of these results are doubtful; see the notes after them.", "values": {"refractive_index_at_long_wavelengths": 3.4, "electronic_permittivity": 11.6, "refractive_index_at_589_nm": 1.75, "refractive_index_at_589_nm_by_polarisation": {"across c": 1.82, "along c": 1.71}, "birefringence_at_long_wavelengths": 1.697, "birefringence_at_589_nm": 0.106, "abbe_number": null, "onset_of_direct_absorption_at_1_per_μm_eV": 0.41, "onset_above_band_gap_eV": 0.02, "onset_of_direct_absorption_at_10_per_μm_eV": 0.56, "direct_absorption_at_589_nm_per_μm": 12, "efficiency_of_an_ideal_solar_cell_0.5_μm_thick_by_direct_absorption_percent": 9.0}, "structure": {"cell": {"a": 14.895, "c": 9.845}, "sites": [["La", "3a", 0, 0, 0], ["La", "18f", 0.0337, 0.165, 0.3304], ["Ru", "3b", 0, 0, 0.5], ["Cl", "18f", 0.0294, 0.5773, 0.16], ["Cl", "18f", 0.0399, 0.184, 0.8506]], "relaxed_in": "r²SCAN+rVV10", "starting_structure": "a calculated one from the Alexandria database"}, "ground_state": {"method": "r²SCAN+rVV10", "program": "dft", "energy_above_hull_meV_per_atom": 88, "magnetic_order": "antiferromagnetic", "kind_of_order_is_decided_in_this_method": false}, "notes_on_the_results": {"notes": ["Every transition is moved up by 0.09 eV, which makes the least direct gap 0.39 eV, as in HSE06. That is also its band gap.", "The transition across r²SCAN+rVV10's least direct gap is weak: its Kane energy 2|p|²/m is 0.04 eV, as a mean over polarisations (0.05 across c and 0.00 along c). That is summed over the 2 transitions within about 0.03 eV of the lowest. The first transition at that point whose mean Kane energy is 1 eV or more lies 2.63 eV higher.", "Up to 7 eV, the mean ε₂, smoothed by 0.1 eV, has 6 peaks, of which the lowest in energy and the most prominent are 13 at 0.6 eV, 4.3 at 1.9 eV, 4.8 at 3.1 eV and 5.8 at 4.1 eV.", "Light of 589 nm lies above the direct gap, so the index there is the real part of a complex one, which we haven't tested and which can change fast with the wavelength. The mean index doesn't rise from 656 nm to 486, where it is 2.43 and 2.23, so it has no Abbe number.", "Sunlight (AM1.5G) offers 67.0 mA/cm² above the band gap of 0.39 eV, of which a film 500 nm thick on a mirror, with no reflection at its front, absorbs 65.3. With only the radiative loss of a perfect absorber with that gap, a film's efficiency would be 9.0%.", "Where absorption is strong near so narrow a direct gap, a small error in that gap changes the index greatly, even at long wavelengths. So the index, the permittivity and any birefringence may be far off.", "The remaining notes are on the crystal's structure and ground state.", "The crystal's relaxation moved far from the starting structure.", "Against the structure on which the magnetic orders were first compared, the lowest one's relaxation shifts atoms by up to 0.06 Å.", "In r²SCAN+rVV10, a gap as narrow as this crystal's is often half the real one, or less."]}, "run_times": {"this_property": ["HSE06 single point with band energies, 3 runs (40 atoms, 4 k-points, spin-polarised): from 82 s (bands at 2 k-points) to 1.9 min (bands at 3 k-points) on 32 vCPUs (Intel Xeon), summing to 5.2 min.", "PBEsol+U single point (40 atoms, 4 k-points, spin-polarised): 34 s on 4 vCPUs (Intel Xeon).", "HSE06 single point (40 atoms, 4 k-points, spin-polarised): 44 s on 32 vCPUs (Intel Xeon).", "r²SCAN+rVV10 single point with independent-particle optics (40 atoms, 81 k-points, 573 bands, k·p interpolation between the k-points, spin-polarised): 6.3 min on 16 vCPUs (Intel Xeon).", "r²SCAN+rVV10 single point with independent-particle optics (40 atoms, 81 k-points, 1 k-point for the optics, 230 empty bands, spin-polarised): 3.7 min on 16 vCPUs (Intel Xeon).", "Together these used 5.9 vCPU-hours."]}}